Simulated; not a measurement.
{"kind": "the pinning of a ferroelectric domain wall by a point defect", "material": "Hf₀.₅Zr₀.₅O₂ (ordered, in planes that alternate along c)", "phase": "the polar orthorhombic phase (Pca2₁), with its long axis a, its polar and spacer layers of oxygen stacked along b, and its polar axis c. Its non-polar parent is taken as the cubic fluorite", "condition": "on its own relaxed lattice", "wall": "180° wall on (010), with the tetragonal pattern reversed and the polar layers in register, which is locally Pbca", "domains": "B is A under the operation (a,b,−c) about a cation's site of the cubic fluorite. The tetragonal pattern is the oxygen columns' alternating shift along a.", "route": "As the wall moves, the threefold oxygens pass through the cations' plane, into the next tetrahedron along c. A layer that is half switched shears towards the monoclinic phase, and isn't counted as a form of this wall.", "defect": "Gd in place of Hf, with a charge of −1", "site": "at (0, 0, 0) of the non-polar parent's cell", "method": "Plane-wave PAW DFT at 0 K, with no applied field and no zero-point energy, in our DFT code, whose builds are named with the runs below. The main method is r²SCAN+rVV10, on whose forces the structures were relaxed. The periodic cell has 168 sites and two walls, and is 35 Å long. Its vectors are held at the clean cell's, midway through a step. The defect repeats every 7.3 Å along the wall, one to 53 Å², and every energy is for that area. A uniform background balances its charge, with no correction. Its images make a charged sheet, whose field can attract a wall that is more polarisable than a domain. One wall was put at 4 places, 5.0 Å apart. At each, the defect began on its own site, wherever the switching had carried that, and its diffusion wasn't searched. Deep in a domain the defect lies 11.3 Å or more from either wall. Each time DFT relaxed it, the learned potential PET-MAD then relaxed 11 shaken copies, and DFT tried the lowest other forms that it found, and those from the wall's other places, if any. PET-MAD also relaxed up to 10 starts each time with one nearby oxygen moved by about 1 Å. DFT tried up to three low forms from those, and any like forms from the other places, short of a hop, which lowered none of the structures. A wall's stated distance leaves out any slide or lean of under a fifth of a step. At its lowest place, the host's moves and any empty site count from a clean cell whose wall lies only about there, which can shift them by 0.1 Å or more. A climbing elastic band joins each place to the next. It began on the clean wall's path, and on another too where PET-MAD found a lower one from other orders of the moving rows. The values in r²SCAN, PBEsol, LDA and HSE06 are single points on the main method's structures, stretched to each one's own lattice, which tend to agree better than separate relaxations would. Our DFT code's energies are on a shifted 2×2×1 k-mesh, at a cutoff of 540 eV (510 in HSE06). Its search for lower electronic states was on for each of those points, which were closed shells, without spin. Gd's 4f shell is held in the core, as in a 3+ ion.", "numerical_checks": "For 55 cases in AlN, GaN and ZnO, a cell of 1.5 or 2 times the area, with longer columns, changed 54 bindings by 0.012 eV on average (7% of their mean size, and 0.15 eV at most, though some under 0.04 eV rose by half or more), and one by 0.22 eV, or 46% (GaN's N vacancy with a charge of +3, which took another form in the wider cell). But the barrier through the defect, less the clean wall's, fell in 46 of the 47 that have one, on average by about 100% of its mean size, and in nine enough to change its sign. For three defects in PbTiO₃, at 2.25 times the area, those two changes were 27% and 87%. For six at HfO₂'s Pbca wall, at twice the area, they were 7% and 104%, and for a charged vacancy the second changed sign. At another of HfO₂'s (010) walls three bindings fell by 8 to 38%, most for a charged vacancy that had held the wall partway through a step. So barriers, and such bindings, hold only for the cell that is named. Other walls of fluorites, and the niobates, hadn't been compared so. In 16 cases VASP's bindings on the same structures differed by 4% on average. Three times as many shaken copies changed none of 15 defects in AlN, HfO₂ and PbTiO₃ by over 1 meV, but shakes can miss a lower form altogether. Only fluorites can have had such starts, and the method says if they did. ", "series": ["The 180° wall on (010), with the tetragonal pattern reversed and the polar layers in register, which is locally Pbca, moving so that the threefold oxygens pass through the cations' plane, into the next tetrahedron along c, in Hf₀.₅Zr₀.₅O₂ (ordered, in planes that alternate along c), on its own relaxed lattice, with a defect at (0, 0, 0) of the non-polar parent's cell, in a supercell of 168 sites, changing the defect", "The 180° wall on (010), with the tetragonal pattern reversed and the polar layers in register, which is locally Pbca, moving so that the threefold oxygens pass through the cations' plane, into the next tetrahedron along c, with Gd in place of a cation, with a charge of −1, at (0, 0, 0) of the non-polar parent's cell, in a supercell of 168 sites, changing the crystal"], "lab_check": "No measured wall energy, barrier or binding energy was found for HfO₂ or ZrO₂, so these values are unchecked. Of the first twelve 180° walls calculated in Hf₀.₅Zr₀.₅O₂, the main method's lowest is the one that is locally Pbca, which is the one that has been imaged (PMC8814215). That is a weak test, since earlier calculations agree. A preprint's line scans find more La at two of HfO₂'s walls than in the domains (arXiv:2603.15041), and our mark, set beforehand, was that La paired with a vacancy binds by over 0.05 eV at more than half of the walls. It does so at four of the six that were calculated, one of them by only 0.07 eV, and the other two give no binding, since the vacancy hops. That too is weak, as it tests only a sign, and our rule for telling a hop was settled after those runs.", "frame": "The wall lies in the xy plane, with the domain A above it and B below, and a step moves it upwards, so that B grows. From the non-polar parent, A's cations are shifted against its anions towards +x, and B's towards −x, and at a 90° wall both towards +z as well. A row is a line of atoms along x.", "meanings": "The binding energy is how far the lowest of the wall's places lies below the defect deep in the domain that it prefers. It's about zero or negative for a defect that repels the wall. The highest climb is the largest rise from any place to a later one as the wall passes, where steps beyond those calculated are taken to have the clean barrier.", "binding_energy_eV": {"r²SCAN+rVV10": 0.051, "r²SCAN": 0.054, "PBEsol": 0.048, "LDA": 0.044, "HSE06": 0.057}, "energy_deep_in_B_less_that_deep_in_A_eV": {"r²SCAN+rVV10": 0.0, "r²SCAN": 0.0, "PBEsol": 0.0, "LDA": 0.0, "HSE06": 0.0}, "clean_wall's_barrier_eV": {"r²SCAN+rVV10": 0.743, "r²SCAN": 0.774, "PBEsol": 0.729, "LDA": 0.766, "HSE06": 0.849}, "barrier_of_the_step_through_the_defect_upwards_and_downwards_eV": {"r²SCAN+rVV10": [0.857, 0.801], "r²SCAN": [0.907, 0.859], "PBEsol": [0.841, 0.789], "LDA": [0.851, 0.793], "HSE06": [0.986, 0.947]}, "highest_climb_to_pass_the_defect_upwards_and_downwards_eV": {"r²SCAN+rVV10": [0.865, 0.814], "r²SCAN": [0.907, 0.859], "PBEsol": [0.847, 0.799], "LDA": [0.888, 0.844], "HSE06": [0.986, 0.947]}, "agreement": "The methods agree on the sign of the defect's binding energy to the wall, and span 23% of the largest value. The methods agree on the sign of the barrier of the step through the defect, as the mean of its two directions, less the clean wall's, and span 52% of the largest value. The methods agree on the sign of the highest climb to pass the defect, in the harder direction, less the clean wall's barrier, and span 14% of the largest value.", "as_the_wall_passes": {"states": ["defect deep in A", "wall 8.8 Å below the defect", "top of band 1", "wall 3.8 Å below the defect", "top of band 2", "wall 1.2 Å above the defect", "top of band 3", "wall 6.3 Å above the defect", "defect deep in B"], "energies_eV": {"r²SCAN+rVV10": [0.0, -0.006, 0.678, -0.051, 0.806, 0.005, 0.814, 0.002, 0.0], "r²SCAN": [0.0, -0.006, 0.709, -0.054, 0.853, -0.007, 0.839, 0.002, 0.0], "PBEsol": [0.0, -0.004, 0.673, -0.048, 0.793, 0.004, 0.799, 0.002, 0.0], "LDA": [0.0, -0.004, 0.711, -0.044, 0.807, 0.013, 0.844, 0.003, 0.0], "HSE06": [0.0, -0.006, 0.785, -0.057, 0.929, -0.018, 0.91, 0.002, 0.0]}}, "in_r²SCAN+rVV10": {"clean_wall_energy_mJ_per_m2": -31, "single_domain": {"lattice_Å": {"a": 5.251, "b": 5.039, "c": 5.063}, "change_of_polarisation_as_the_wall_passes_by_Berry_phases_µC_per_cm2": 134.4}, "deep_in_A": {"Gd in place of Hf": {"distances_to_the_nearest_counter_ions_Å": [2.18, 2.25, 2.29, 2.32, 2.33, 2.34, 2.38, 3.16], "Bader_charge": 2.2}, "furthest_move_of_a_host_atom": "O, by 0.22 Å"}, "deep_in_B": {"Gd in place of Hf": {"distances_to_the_nearest_counter_ions_Å": [2.18, 2.25, 2.29, 2.32, 2.33, 2.34, 2.38, 3.17], "Bader_charge": 2.2}, "furthest_move_of_a_host_atom": "O, by 0.22 Å"}, "at_the_lowest_of_the_wall's_places": {"Gd in place of Hf": {"distances_to_the_nearest_counter_ions_Å": [2.19, 2.25, 2.29, 2.33, 2.33, 2.33, 2.38, 3.22], "Bader_charge": 2.2}, "furthest_move_of_a_host_atom": "O, by 0.23 Å"}}, "from_the_last_filled_level_to_the_first_empty_one_on_the_k-mesh_deep_in_A_deep_in_B_and_at_the_lowest_place_eV": {"about": "The charged sheet bends the bands across this cell, which can narrow these by 1 eV or more, and in a squat cell its images can widen them. So they're neither the crystal's gap nor a lone defect's level.", "r²SCAN+rVV10": [4.19, 4.19, 4.24], "HSE06": [5.25, 5.25, 5.3], "with_the_walls_and_no_defect": {"r²SCAN+rVV10": 4.6, "HSE06": 5.72}}, "structure_in_r²SCAN+rVV10": {"about": "The atoms within 3.9 Å of the defect at the lowest of the wall's places, in Å from it.", "atoms": ["Gd 0.000 0.000 0.000", "O 0.724 -0.813 -1.899", "O -1.328 -1.445 1.102", "O 0.726 1.928 -0.989", "O 1.304 1.200 1.512", "O -2.065 0.559 -0.927", "O 1.297 -1.587 1.115", "O -1.322 1.307 1.478", "O -1.813 -2.045 -1.695", "O 3.164 0.526 -0.916", "Zr 2.535 2.335 0.052", "Zr -2.549 2.332 0.049", "Zr 2.528 -0.291 2.385", "Zr -2.548 -0.290 2.382", "O 0.576 -3.368 -0.910", "Hf -0.020 -2.605 2.394", "O 0.664 -0.832 3.405", "Hf -0.001 2.674 2.364", "Zr -2.529 -0.300 -2.667", "Hf 0.028 -2.562 -2.696", "Zr 2.574 -0.318 -2.676", "Hf 0.026 2.688 -2.676", "Zr 2.514 -2.919 0.049", "Zr -2.528 -2.916 0.052"]}, "run_times": ["r²SCAN+rVV10 relaxation of the unit cell in our DFT code, with starts or steps proposed by the learned potential PET-MAD, and its Berry phases (12 atoms): 55 s on 8 vCPUs (AMD EPYC).", "r²SCAN+rVV10 relaxations and elastic bands of a clean wall in our DFT code, with starts or steps proposed by the learned potential PET-MAD (84 atoms): 2,424 s on 8 vCPUs (AMD EPYC).", "r²SCAN+rVV10 single points in our DFT code, with a search for lower electronic states (84 atoms): 437 s on 8 vCPUs (AMD EPYC).", "r²SCAN+rVV10 relaxations and elastic bands of the clean wall in the defect's cell, in our DFT code, with starts or steps proposed by the learned potential PET-MAD (168 atoms): 2,375 s on 16 vCPUs (AMD EPYC).", "r²SCAN+rVV10 relaxations of the defect with the wall at one place, in our DFT code, with starts or steps proposed by the learned potential PET-MAD, 5 runs (168 atoms): 215 to 329 s each on 8 vCPUs (AMD EPYC).", "r²SCAN+rVV10 relaxations of the defect with the wall at one place, in our DFT code, with starts or steps proposed by the learned potential PET-MAD (168 atoms): 171 s on 16 vCPUs (AMD EPYC).", "r²SCAN+rVV10 relaxations in our DFT code, where the defect's forms at the wall's places differed, from each other's: 6 s on 16 vCPUs (AMD EPYC).", "a search by the learned potential PET-MAD for forms of the defect with one anion moved far, and r²SCAN+rVV10 relaxations in our DFT code of any low ones, 6 runs: 102 to 204 s each on 16 vCPUs (AMD EPYC, Intel Xeon).", "r²SCAN+rVV10 elastic bands of one step of the wall, in our DFT code, with starts or steps proposed by the learned potential PET-MAD, 3 runs (168 atoms): 733 to 861 s each on 16 vCPUs (AMD EPYC).", "r²SCAN+rVV10 single points in our DFT code, with a search for lower electronic states, 2 runs (168 atoms): 890 to 989 s each on 16 vCPUs (AMD EPYC).", "r²SCAN relaxation of the unit cell in our DFT code, with starts or steps proposed by the learned potential PET-MAD, and its Berry phases (12 atoms): 61 s on 8 vCPUs (AMD EPYC).", "r²SCAN single points in our DFT code, with a search for lower electronic states, 2 runs (168 atoms): 510 to 1,110 s each on 16 vCPUs (AMD EPYC).", "PBEsol relaxation of the unit cell in our DFT code, with starts or steps proposed by the learned potential PET-MAD, and its Berry phases (12 atoms): 62 s on 8 vCPUs (AMD EPYC).", "PBEsol single points in our DFT code, with a search for lower electronic states, 2 runs (168 atoms): 117 to 934 s each on 16 vCPUs (AMD EPYC).", "LDA relaxation of the unit cell in our DFT code, with starts or steps proposed by the learned potential PET-MAD, and its Berry phases (12 atoms): 55 s on 8 vCPUs (AMD EPYC).", "LDA single points in our DFT code, with a search for lower electronic states, 2 runs (168 atoms): 130 to 614 s each on 16 vCPUs (AMD EPYC).", "HSE06 relaxation of the unit cell in our DFT code, with starts or steps proposed by the learned potential PET-MAD (12 atoms): 60 s on 8 vCPUs (AMD EPYC).", "HSE06 single points in our DFT code, with a search for lower electronic states, 2 runs (168 atoms): 93 to 167 s each on one H200."]}